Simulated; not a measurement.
{"formula": "LiCeBr5", "space_group": "C2/c", "property": "electric field gradients and quadrupole couplings", "method": {"name": "r²SCAN+rVV10", "program": "dft", "known_error": "In our tests on 74 crystals, 83 quadrupole couplings of various elements lay typically 10% from the measured ones, and within 25% four times in five, though small ones can be far off."}, "notes": ["The gradients are for atoms at rest. Vzz is the tensor's principal value of largest size. A coupling is the size of eQVzz/h, for the isotope's tabulated quadrupole moment Q (Stone, IAEA, INDC(NDS)-0833, 2021). A site's number counts its element's sites in the structure's order.", "Spin–orbit coupling is left out, which can move the gradients at and beside Ce. In our tests it moved some heavy elements' by next to nothing, and Bi's in Bi₂Se₃ by over half.", "The remaining notes are on the crystal's structure and ground state.", "r²SCAN leaves the 4f electron of trivalent Ce at the Fermi level, which can make an insulator a metal. A partly filled 4f shell has several states in r²SCAN, and a calculation can end in one that is up to 0.1 eV per atom above the lowest.", "The gap of a halide in r²SCAN+rVV10 is typically 25 to 35% too narrow, by our tests."], "caution": "Some of these results are doubtful; see the notes after them.", "values": {"sites": {"Li": {"Vzz_1e21_V_per_m2": -0.056, "asymmetry": 0.23, "isotope": "7Li", "quadrupole_coupling_size_MHz": 0.054, "highest_NQR_line_MHz": 0.027}, "Ce": {"Vzz_1e21_V_per_m2": 11.7, "asymmetry": 0.32}, "Br1": {"Vzz_1e21_V_per_m2": 15.0, "asymmetry": 0.21, "Vzz_axis": "at 12° to its shortest bond (to Ce)", "isotope": "79Br", "quadrupole_coupling_size_MHz": 112, "highest_NQR_line_MHz": 56.3}, "Br2": {"Vzz_1e21_V_per_m2": 9.64, "asymmetry": 0.18, "Vzz_axis": "towards a neighbouring Ce", "isotope": "79Br", "quadrupole_coupling_size_MHz": 72.0, "highest_NQR_line_MHz": 36.2}, "Br3": {"Vzz_1e21_V_per_m2": 8.62, "asymmetry": 0.92, "Vzz_axis": "at 49° to its shortest bond (to Li)", "isotope": "79Br", "quadrupole_coupling_size_MHz": 64.3, "highest_NQR_line_MHz": 36.4}}}, "structure": {"cell": {"a": 10.678, "b": 9.278, "c": 10.725, "beta": 116.97}, "sites": [["Li", "4e", 0, 0.1361, 0.25], ["Ce", "4c", 0.25, 0.25, 0], ["Br", "4e", 0, 0.6846, 0.25], ["Br", "8f", 0.1122, 0.3193, 0.1541], ["Br", "8f", 0.1754, 0.0358, 0.4836]], "relaxed_in": "r²SCAN+rVV10", "starting_structure": "a calculated one from the Alexandria database"}, "ground_state": {"method": "r²SCAN+rVV10", "program": "dft", "energy_above_hull_meV_per_atom": 71, "magnetic_order": "none"}, "notes_on_the_results": {"notes": ["By Löwdin's projections, Br1's p orbital along the axis of Vzz holds 1.65 electrons, and the two across it 1.82 each on average; Br2's p orbital along the axis of Vzz holds 1.70 electrons, and the two across it 1.83 each on average; Br3's p orbital along the axis of Vzz holds 1.71 electrons, and the two across it 1.84 each on average. These counts move charge from anions to cations, so they compare only between sites with like neighbours, and to about 0.03 electron. In our tests an imbalance of under 0.2 electron followed the gradient poorly.", "Where the asymmetry is near 1, Vzz's sign and axis say little.", "The remaining notes are on the crystal's structure and ground state.", "Its Ce comes out tetravalent, with no moment, which is doubtful in a compound without N, O, F or Cl: in our tests Ce was trivalent in all 30 such compounds that had a gap and a measured structure, though most of their formulas ask for that. So the real crystal, if it exists, may have moments on Ce, and then a narrower gap or none, whatever the method's usual error."]}, "run_times": {"this_property": ["r²SCAN+rVV10 single point with electric field gradients (14 atoms, 98 k-points): 48 s on 16 vCPUs (Intel Xeon).", "r²SCAN+rVV10 single point (14 atoms, 98 k-points): 46 s on 16 vCPUs (Intel Xeon).", "Together these used 25 vCPU-minutes."]}}